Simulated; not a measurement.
{"formula": "Y2Co3P4", "space_group": "P-4m2", "property": "orbital make-up of the electronic states", "method": {"name": "r²SCAN, with Löwdin's projections of the states", "program": "our DFT code", "known_error": "In our tests on 61 crystals, our DFT code and VASP agreed within 0.05 eV on a centre and 1 point on a share nine times in ten, but another choice of orbitals often changes a share by 10 to 60% of itself, and typically moves a centre by 0.1 eV, or by 0.3 for an early metal's d and 0.7 for a metal's p."}, "notes": ["Our DFT code projects the states on free atoms' orbitals, made orthogonal by Löwdin's method, and our own script averages over energy, so counts and shares are approximate.", "A shell's centre is the mean energy of the middle 80% of its filled states, over all its element's atoms, and its marks are the means around their 10% and 90% points. Its count includes its share of the bonds, so a formally empty shell has one too.", "Energies are from the Fermi level, and states are counted down to −12 eV, or −17 for Y 4d and P 3p. A shell may have gaps between its marks, so its centre is a mean and needn't be a level. Weight in a distant band can pull a mark far out, and the centre too.", "Densities of states are of both spins, and are converged to about 5%, except beside narrow peaks and in dips. Those at the Fermi level are averaged over about 0.1 eV, so beside a steep edge they take in its tail.", "The rest of the states lies in shells that aren't named, such as most elements' outer s, or in no orbital, as between the atoms. Most metals' empty p shells aren't projected on, so their neighbours' counts and shares take in part of that weight.", "The d shell of Y is wide enough to take in part of the neighbours' states, so its weight in the filled states and at the Fermi level can be too high.", "The remaining notes are on the crystal's structure and ground state.", "r²SCAN puts the magnetic metals Cr, Fe and Co too low in energy beside many of their compounds, so one that has been made can seem unstable, most of all where that element is among its competing phases.", "r²SCAN can give a metal moments that are too large, or that the real one lacks, and can choose the wrong order."], "caution": "The crystal's structure or ground state is in some doubt; see the notes after the results.", "values": {"filled_shells": {"Y 4d": {"electrons_per_atom": 2.3, "centre_eV": null, "lower_mark_eV": null, "upper_mark_eV": -0.6}, "Co 3d": {"electrons_per_atom": 8.0, "centre_eV": -2.19, "lower_mark_eV": -4.6, "upper_mark_eV": -0.7}, "P 3p": {"electrons_per_atom": 3.6, "centre_eV": -4.6, "lower_mark_eV": -7.2, "upper_mark_eV": -1.7}}, "states_at_the_fermi_level_per_eV_per_atom": 0.37, "mean_states_per_eV_per_atom_in_ranges_from_the_fermi_level": {"−1.5 to 0 eV": 0.78, "−0.3 to 0 eV": 0.48, "0 to 0.3 eV": 0.38, "0 to 1.5 eV": 0.36}, "shares_at_the_fermi_level_percent": {"Co 3d": 50, "P 3p": 20, "Y 4d": 19, "the rest": 11}, "states_at_the_fermi_level_per_eV_per_atom_of_its_element": {"Y 4d": 0.32, "Co 3d": 0.55, "P 3p": 0.17}}, "structure": {"cell": {"a": 3.83, "c": 9.125}, "sites": [["Y", "2g", 0, 0.5, 0.2624], ["Co", "1a", 0, 0, 0], ["Co", "1b", 0.5, 0.5, 0], ["Co", "1c", 0.5, 0.5, 0.5], ["P", "2g", 0, 0.5, 0.6159], ["P", "2g", 0, 0.5, 0.8762]], "relaxed_in": "r²SCAN", "starting_structure": "a calculated one, made by putting other elements into a structure from the Materials Project or the Crystallography Open Database and relaxing it with the learned potential PET-OMat"}, "ground_state": {"method": "r²SCAN", "program": "our DFT code", "energy_above_hull_meV_per_atom": 52, "magnetic_order": "ferrimagnetic", "kind_of_order_is_decided_in_this_method": false}, "notes_on_the_results": {"notes": ["Part of Y 4d lies far down, among the s bands, which pull its lower mark down to −10.4 eV, and can pull its centre too, which comes out at −3.47 eV, so neither is given as a value.", "Within 1.5 eV of the Fermi level the density of states, per eV and atom and averaged over about 0.1 eV, is highest (1.30) at the lower end of that range. Within 1.5 eV of the Fermi level it is lowest (0.22) at +0.75 eV.", "The remaining notes are on the crystal's structure and ground state.", "The magnetic order is undecided, since the lowest states are too close to rank with confidence."]}, "run_times": {"this_property": ["Our DFT code, r²SCAN single point with density of states (9 atoms, 324 k-points, 2,312-point k-mesh for the density of states, spin-polarised): 58 s on 16 vCPUs (AMD EPYC)."]}}